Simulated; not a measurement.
{"formula": "CaMgS2", "space_group": "R-3m", "property": "infrared spectrum", "method": {"name": "r²SCAN, from the harmonic vibrations at Γ and the Born charges", "program": "dft", "known_error": "In our tests of r²SCAN on 200 measured infrared and Raman lines of 41 crystals, half of the frequencies were within 1.6% and nine in ten within 7%, soft ones worst, but no intensity was compared with a measurement."}, "notes": ["By symmetry, the optical modes are A1g + Eg, seen in Raman spectra alone; and 2A2u + 2Eu, seen in infrared spectra alone.", "Only a few kinds of bond are examined in naming a mode's motion, so it may also stretch others.", "The lines are at their harmonic, transverse frequencies. Stability away from Γ wasn't calculated. Intensities are areas, averaged over directions and for a mole of the formula as it's written. A relative one has the largest as 100, and is null where symmetry forbids the line. Brackets give the direction of the field that is absorbed. Only the main shares of the kinetic energy are given.", "The remaining notes are on the crystal's structure and ground state.", "The gap in r²SCAN is typically 20 to 30% too narrow, by our tests."], "structure": {"cell": {"a": 3.855, "c": 18.884}, "sites": [["Ca", "3a", 0, 0, 0], ["Mg", "3b", 0, 0, 0.5], ["S", "6c", 0, 0, 0.2431]], "relaxed_in": "r²SCAN", "starting_structure": "a calculated one from the Materials Project"}, "values": {"infrared_active_lines": 4, "strongest_line_cm-1": 233, "its_intensity_km_per_mol": 1333, "total_intensity_km_per_mol": 2042, "highest_polar_longitudinal_frequency_cm-1": 379, "lines": [{"frequency_cm-1": 172, "symmetry": "Eu (⊥ c)", "relative_intensity": 2, "raman_active": false, "kinetic_energy": "Mg 60%, Ca 40%"}, {"frequency_cm-1": 196, "symmetry": "Eg", "relative_intensity": null, "raman_active": true, "kinetic_energy": "S 100%"}, {"frequency_cm-1": 232, "symmetry": "A2u (∥ c)", "relative_intensity": 50, "raman_active": false, "kinetic_energy": "S 50%, Ca 31%, Mg 18%", "motion": "stretches Ca–S and Mg–S"}, {"frequency_cm-1": 233, "symmetry": "Eu (⊥ c)", "relative_intensity": 100, "raman_active": false, "kinetic_energy": "S 50%, Ca 28%, Mg 22%", "motion": "stretches Ca–S and Mg–S"}, {"frequency_cm-1": 290, "symmetry": "A1g", "relative_intensity": null, "raman_active": true, "kinetic_energy": "S 100%"}, {"frequency_cm-1": 317, "symmetry": "A2u (∥ c)", "relative_intensity": 1, "raman_active": false, "kinetic_energy": "Mg 63%, Ca 37%"}]}, "ground_state": {"method": "r²SCAN", "program": "dft", "energy_above_hull_meV_per_atom": 28, "magnetic_order": "none"}, "notes_on_the_results": {"notes": ["The Born charges, as means over directions and each element's atoms, are 2.33 for Ca, 2.33 for Mg and −2.33 for S."]}, "run_times": {"this_property": ["r²SCAN DFPT Γ-point phonons, permittivity and Born charges with their ground state (4 atoms, 108 k-points, further k-points of its own for the field's response): 11 s on 4 vCPUs (AMD EPYC)."]}}